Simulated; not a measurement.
{"material": "amorphous Ta₅₄Nb₄₆ oxide", "nominal_atomic_percent": {"Nb": 13.14, "O": 71.43, "Ta": 15.43}, "how_its_cells_were_made": "The learned potential PET-MAD-S 1.6 cooled 6 melts of about 98 atoms (starting temperature 3800 to 4400 K) at 83 to 97 K/ps, with its pressure corrected to DFT's, to 45% of their starting temperature, and then to 300 K in a few ps. VASP, in r²SCAN+rVV10 without spin, then relaxed each glass's atoms and volume at 0 K. Springs kept the hot anions from pairing. So fast a quench leaves more disorder than a real glass has, and the composition may really crystallise or unmix.", "cell": "Number 6 of 6. One cell's values scatter about the glass's.", "atoms_in_the_cell": {"Nb": 12, "O": 70, "Ta": 16}, "structure": {"method": "A learned potential's quench, last relaxed in r²SCAN+rVV10 by our DFT code.", "cubic_cell_side_angstrom": 11.321, "positions_angstrom": {"Nb": [[1.25, 4.5, 8.44], [3.27, 9.18, 8.39], [10.77, 7.3, 4.24], [1.24, 2.88, 5.43], [10.25, 0.89, 1.4], [2.21, 6.15, 5.5], [1.2, 5.43, 2.49], [3.71, 10.62, 0.25], [4.49, 9.77, 3.12], [5.77, 3.68, 1.33], [0.02, 9.75, 11.18], [4.85, 6.35, 3.92]], "O": [[8.3, 1.4, 9.53], [8.34, 0.2, 0.86], [0.8, 2.78, 9.64], [9.92, 0.41, 3.48], [5.29, 9.64, 4.91], [5.2, 7.88, 3.03], [5.43, 0.09, 0.1], [9.47, 3.69, 8.74], [1.7, 0.17, 8.78], [0.31, 10.63, 5.97], [6.52, 3.68, 9.19], [1.91, 5.91, 7.38], [10.73, 0.97, 8.14], [2.57, 4.16, 5.33], [10.57, 10.24, 1.47], [0.31, 7.86, 11.16], [9.02, 6.51, 3.67], [5.03, 4.53, 11.19], [10.28, 9.05, 4.21], [11.08, 2.74, 4.36], [10.78, 0.5, 10.86], [7.15, 8.32, 7.31], [4.62, 7.97, 7.88], [8.62, 5.06, 10.88], [5.87, 10.99, 2.95], [2.2, 6.14, 0.99], [10.78, 4.91, 1.71], [2.92, 6.18, 3.54], [7.78, 5.44, 7.21], [5.32, 4.89, 2.95], [4.05, 6.65, 5.72], [2.82, 3.28, 8.24], [8.64, 3.97, 4.91], [4.72, 0.97, 5.31], [10.57, 9.71, 9.42], [6.49, 6.39, 5.32], [0.34, 7.21, 2.61], [9.91, 2.67, 0.08], [2.85, 7.89, 9.89], [0.36, 5.62, 9.66], [3.96, 10.37, 9.62], [7.53, 4.39, 1.95], [4.39, 2.56, 1.92], [6.7, 6.42, 9.15], [4.89, 5.11, 7.77], [1.97, 3.69, 2.22], [3.43, 10.38, 6.89], [8.01, 10.21, 5.02], [2.63, 1.37, 0.02], [9.51, 10.1, 7.16], [1.12, 7.63, 5.32], [7.32, 10.36, 9.57], [2.84, 5.09, 9.83], [2.35, 1.59, 3.98], [1.41, 9.04, 7.98], [1.92, 1.4, 6.42], [0.66, 1.39, 1.81], [0.6, 5.37, 4.34], [9.28, 2.48, 2.34], [9.94, 6.55, 5.99], [0.38, 3.68, 6.97], [1.79, 10.17, 11.29], [4.36, 2.17, 9.58], [6.8, 2.4, 0.36], [6.61, 11.24, 6.91], [7.33, 1.52, 4.24], [3.43, 0.06, 2.05], [2.88, 10.12, 4.13], [4.16, 9.14, 1.19], [9.45, 1.17, 5.84]], "Ta": [[5.95, 6.69, 7.38], [9.88, 10.7, 5.1], [6.39, 11.23, 4.89], [4.49, 4.06, 9.32], [2.55, 1.86, 2.11], [10.07, 2.05, 9.49], [1.7, 6.66, 10.62], [7.68, 10.02, 7.78], [9.19, 4.12, 1.12], [7.17, 0.63, 10.9], [0.13, 10.49, 7.9], [2.4, 1.72, 9.5], [9.1, 2.21, 4.32], [7.89, 4.86, 9.1], [3.06, 0.19, 5.44], [8.4, 5.77, 5.3]]}}, "density": {"method": "The volume that VASP's r²SCAN+rVV10 gave after the learned potential's quench.", "known_error": "It was 4% from the measured density (root mean square) in 45 oxide glasses and dense films.", "g_per_cm3": 5.87}, "thermal_conductivity": {"method": "Calculated by the harmonic theory of Allen and Feldman, in r²SCAN+rVV10 without spin, by our plane-wave PAW DFT code. That relaxed the cell's atoms again at its volume, to 0.003 eV/Å, and found its force constants by perturbation theory, at 500 eV and Γ. They were interpolated to 4×4×4 wavevectors, with the long-ranged forces of the Born charges. A mode's diffusivity sums its couplings to the others by the heat flux, and we gave that sum's delta function a Gaussian's standard deviation of 1.1 meV, which is four spacings of the lower half of the modes. The modes have Bose–Einstein statistics, and the structure is frozen at every temperature. Anharmonicity, the long free paths of sound waves, any electrons' heat and a film's interfaces are left out.", "known_error": "It usually reads low, and it failed its check on films. For about 55 bulk oxide glasses at room temperature, it gave a median 0.8 of the measured value, and 0.65 to 1.1 for eight in ten. About a quarter of those were measured as diffusivities, which we multiplied by our own heat capacities. For 19 oxide and nitride films the median was 0.8 too, but that range was 0.5 to 1.6, and it predicted the changes between one laboratory's films no better than assuming none. In–Zn and In–Ga–Zn oxides read 0.45 to 0.75, and no oxide of Hf or Zr could be checked. Other temperatures are nearly unchecked, and the cold values can be much lower still, as Si₃N₄'s was at 100 K.", "at_300_k_w_per_m_k": 0.65, "along_x_y_and_z_at_300_k_w_per_m_k": [0.702, 0.621, 0.626], "by_temperature_w_per_m_k": {"100 K": 0.337, "150 K": 0.455, "200 K": 0.54, "250 K": 0.602, "300 K": 0.65, "400 K": 0.712, "500 K": 0.75, "600 K": 0.773}}, "dielectric_response": {"method": "Perturbation theory in r²SCAN+rVV10 by our DFT code, on a shifted 2×2×2 mesh, with the ions' part from the harmonic modes at Γ. One soft mode can dominate that part in a cell.", "known_error": "These weren't themselves checked against measurements. In 356 oxide cells both constants were a median 2% above those of a method in VASP, whose static constant erred by about 25% against measured oxides. That one was 1.6 to 1.8 times too high for five of nine films with much La or Zr, and only 0.4 to 0.6 of the four highest measured constants, those of Nb₂O₅, SrTa₂O₆, LaLuO₃ and a bismuth borate.", "electronic_dielectric_constant": 4.24, "static_dielectric_constant": 23.8, "mean_born_charges_e": {"Nb": 6.19, "O": -2.49, "Ta": 6.26}}, "run_times": ["r²SCAN+rVV10 relaxation, perturbation theory with a field and Allen–Feldman sums in our DFT code (98 atoms): 622 s on 16 vCPUs (AMD EPYC)."]}